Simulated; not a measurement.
{"step": "Rh(CF3C(O)CC(CF3)O)* → Rh* + CF3C(O)CC(CF3)O*", "face": "Rh(211)", "about": "Part of a network of reactions for the thermal atomic layer deposition of Rh on itself. The slab was cut from the crystal at rev-vdW-DF2's lattice (a = 3.811 Å), and is 8.4 Å thick, with its lowest 50% of atoms held. It has (111) terraces three atoms wide, between (100) steps. In rev-vdW-DF2's tests of this slab with Cl, CO and an adatom, a finer k-mesh than the energies' moved an energy of adsorption by up to 0.02 eV (1.3%), a wider cell (where the site was the same) by 0.006 eV (0.4%), and more held layers by 0.03 eV (1.7%), where the percentages are of those energies' mean size. The clean slab has no moment in rev-vdW-DF2, but r²SCAN+rVV10 has a magnetic state that is 2 meV an atom lower, which isn't used.", "method": "Plane-wave PAW DFT in our DFT code. rev-vdW-DF2 made the structures and vibrations, from starts that learned potentials proposed, and r²SCAN+rVV10, optB88-vdW and RPBE are single points on those structures. optB88-vdW is close kin to rev-vdW-DF2, so their agreement shows little, and RPBE has no dispersion, so it binds large fragments too weakly. A star marks what is adsorbed. Each fragment is alone in its cell on a clean face, where a film that grows is crowded and rough. Energies are electronic, with no zero-point energy unless they say so. The slab is Rh120, with its lowest 60 atoms held, in a cell of 1.78 nm² by 27.5 Å, with a dipole correction. Its k-mesh is 2×2 shifted for structures and 2×2 shifted for energies, which are extrapolated from a Gaussian smearing of 0.2 eV. Each energy had a search for lower electronic states. rev-vdW-DF2's also tested for a magnet, and the other methods have spin only where it found one. Wavenumbers are with the slab held still, so by the reduced mass the stretch of a bond to one of its atoms is too low, by up to about half where that atom is much the lighter. Reactants and products are each at their lowest found, and apart, from runs that aren't among those timed here. Atoms count as bonded within 1.22 times the sum of their covalent radii plus 0.1 Å, and hollows of different stacking aren't told apart.", "search": "The learned potential PET-MAD began 32 scans, and refined the lowest, which it also tried at 24 other places. Another learned potential climbed from 32 copies of the lowest tops. DFT tried 4 of the lowest paths, and a lower one may exist. Moves between sites and conformers are taken to be faster than the step. One calculator jumped between all these structures, which is the likely cause of any warning on its trajectory's energy.", "known_errors": ["Against 15 barriers of small molecules on Ru, Rh, Ir and NiAl, derived from measurements (three are those of functionals that match molecular beams, one of them RPBE), the mean absolute error was 0.41 eV (46% of the mean size) in rev-vdW-DF2, 0.50 (55%) in r²SCAN+rVV10, 0.35 (39%) in optB88-vdW and 0.16 (18%) in RPBE. On average rev-vdW-DF2 put the 7 from the gas 0.56 eV (77%) too low, the 5 splittings on the surface 0.29 eV (31%) too low and the 3 recombinations 0.28 eV (22%) too high. In rev-vdW-DF2, 29 differences between them of over 0.2 eV (0.87 on average) were 58% off, and 86% had the right sign. So rev-vdW-DF2 missed our pass mark (0.2 eV and 25%, with differences under 50% off and 85% right in sign). RPBE met it. Trends between faces are barely tested. No measured case had a halogen, a precursor or a large ligand, or was on Mo or a silicide.", "In all 26 whole reactions that were checked against tabulated enthalpies (of metal halides, carbonyls and RuO₄), all four methods put the way from the gaseous precursor to the film too far uphill, by a mean 1.6 to 1.9 eV a molecule (47% to 57% of the mean size). Their spread doesn't show this error, and how it's shared among the steps is unknown.", "A random 162 steps were searched again on PET-MAD alone, about three times as hard and from another seed. In rev-vdW-DF2 its top was over 0.1 eV lower (about 14% of a typical barrier) in 24, and that much higher in 11. Only 10 of the lower ones were converged saddles that lead to the products, and those were at most 0.5 eV lower.", "As a test of the program alone, VASP made r²SCAN+rVV10 single points on the same structures for 1099 steps of smaller fragments without spin. Its barriers differed from our DFT code's by a mean 0.004 eV (0.6% of their mean size), and by at most 0.03."], "outcome": "The top is a saddle that was converged on DFT's forces, with a negative curvature along its mode. DFT relaxations from its two sides gave the structures before and after it. Those could stop at 0.05 eV/Å, so either may be a shelf and no true minimum.", "top_above_the_reactants_eV": {"rev-vdW-DF2": 0.55, "r²SCAN+rVV10": 0.5, "optB88-vdW": 0.57, "RPBE": 0.73, "range": "0.23 eV, 39% of their mean size (0.07 eV without RPBE)"}, "reaction_energy_eV": {"rev-vdW-DF2": 0.29, "r²SCAN+rVV10": 0.06, "optB88-vdW": 0.38, "RPBE": 1.01, "range": "0.95 eV, 218% of their mean size (0.32 eV without RPBE)", "signs": "agree"}, "rates": {"about": "By transition-state theory, at kT/h over the highest in free energy of the top and the two sides, with no tunnelling, diffusion or count of equivalent paths. Where two fragments meet, a constant is per site, and is to be multiplied by both coverages. The adsorbate's atoms vibrate harmonically on a rigid slab, with imaginary modes and those under 50 cm⁻¹ raised to that, which understates the entropy of what is loosely bound.", "°C": [200, 300, 400], "forward": {"rev-vdW-DF2_zero_point_change_to_the_top_eV": -0.03, "rev-vdW-DF2_prefactor_over_the_top_at_300_°C_per_s": "4.3e+12", "log10_rate_constant_per_s": {"rev-vdW-DF2": [7.0, 8.0, 8.7], "r²SCAN+rVV10": [7.5, 8.4, 9.1], "optB88-vdW": [6.8, 7.9, 8.6], "RPBE": [1.6, 3.5, 4.8], "range": [5.9, 4.9, 4.3], "range_without_RPBE": [0.7, 0.5, 0.5]}}, "backward": {"rev-vdW-DF2_zero_point_change_to_the_top_eV": 0.0, "rev-vdW-DF2_prefactor_over_the_top_at_300_°C_per_s": "3.8e+13", "log10_rate_constant_per_s": {"rev-vdW-DF2": [10.7, 11.2, 11.6], "r²SCAN+rVV10": [8.8, 9.7, 10.3], "optB88-vdW": [11.5, 11.9, 12.2], "RPBE": [13.0, 13.1, 13.1], "range": [4.2, 3.4, 2.8], "range_without_RPBE": [2.7, 2.2, 1.9]}}}, "in_rev-vdW-DF2": {"apart": {"Rh(CF3C(O)CC(CF3)O)*": "Rh to 5 Rh; O to 1 Rh; C to 1 Rh; C to 2 Rh", "Rh*": "Rh to 5 Rh", "CF3C(O)CC(CF3)O*": "O to 2 Rh (×2); C to 1 Rh (×2); C to 2 Rh"}, "along_the_path": {"before": {"eV_against_the_top_on_the_structures_mesh": -0.05, "parting_Rh1–C4_Å": 2.13, "bonded": "Rh to 5 Rh; O to 1 Rh (×2); C to 1 Rh (×2)"}, "top": {"eV_against_the_top_on_the_structures_mesh": 0.0, "parting_Rh1–C4_Å": 2.47, "bonded": "Rh to 5 Rh; O to 1 Rh (×2); C to 1 Rh; C to 2 Rh"}, "after": {"eV_against_the_top_on_the_structures_mesh": -0.11, "parting_Rh1–C4_Å": 3.12, "bonded": "Rh to 5 Rh; O to 1 Rh (×2); C to 1 Rh; C to 2 Rh"}}, "at_the_top": {"bonds_to_the_slab_Å": {"Rh1–Rh(s)": [2.56, 2.57, 2.62, 2.65, 2.67], "O2–Rh(s)": [2.04], "C3–Rh(s)": [2.39], "C4–Rh(s)": [2.09, 2.48], "O6–Rh(s)": [2.08]}, "own_bonds_Å": {"O2–C3": 1.31, "Rh1–C4": 2.47, "C3–C4": 1.44, "C4–C5": 1.44, "C5–O6": 1.26, "C5–C7": 1.54, "C7–F8": 1.35, "C7–F9": 1.34, "C7–F10": 1.36, "C3–C11": 1.54, "C11–F12": 1.35, "C11–F13": 1.36, "C11–F14": 1.35}, "bader_charge_e": -0.91, "bader_charges_e": {"Rh1": 0.1, "O2": -1.01, "C3": 0.66, "C4": -0.24, "C5": 0.84, "O6": -1.04, "C7": 1.77, "F8": -0.63, "F9": -0.61, "F10": -0.62, "C11": 1.74, "F12": -0.63, "F13": -0.63, "F14": -0.61}, "work_function_eV": {"clean": 5.14, "with_it": 5.45}, "d_band_centre_of_the_bonded_atoms_when_clean_eV": -1.74, "largest_move_of_a_slab_atom_Å": 0.15, "wavenumbers_cm-1": "91i 12 34 39 57 62 80 102 115 132 139 158 161 178 220 262 285 308 363 419 459 478 485 495 555 570 590 616 684 702 747 828 1031 1053 1081 1096 1124 1128 1208 1229 1322 1435", "structure_Å": "Rh1 0.00 0.00 0.77; O2 2.39 -2.34 1.29; C3 2.89 -1.22 1.76; C4 2.39 0.08 1.40; C5 2.54 1.24 2.24; O6 3.25 2.25 1.97; C7 1.70 1.40 3.53; F8 1.03 0.27 3.83; F9 2.48 1.73 4.58; F10 0.79 2.39 3.36; C11 3.72 -1.46 3.03; F12 4.36 -0.35 3.46; F13 4.66 -2.42 2.81; F14 2.94 -1.90 4.04; Rh(s) 0.29 -1.32 -1.40; Rh(s) -0.24 1.39 -1.37; Rh(s) 2.15 0.50 -0.64; Rh(s) -2.41 0.91 0.04; Rh(s) -1.87 -1.72 0.04; Rh(s) 2.71 -2.24 -0.72; Rh(s) 4.46 -0.44 0.13; Rh(s) 4.03 2.28 0.04"}}, "notes": ["Whatever has over nine atoms other than H is in a wider cell than the rest. Each energy is taken against its own cell's clean slab.", "In RPBE the top lies below the reactants or the products, so the barrier is only the rise to the higher of those."], "run_times": ["a search for a fragment's poses with the learned potential PET-MAD (134 atoms): 1,497 s on 16 vCPUs (AMD EPYC).", "a search for a step's saddles with the learned potential PET-MAD (134 atoms): 2,073 s on 16 vCPUs (Intel Xeon).", "rev-vdW-DF2 search for a saddle and its ends in our DFT code, with the learned potential PET-MAD choosing the steps, 2 runs (134 atoms): 1,922 to 3,948 s each on 16 vCPUs (Intel Xeon).", "rev-vdW-DF2 relaxation of a slab in our DFT code (120 atoms): 124 s on 16 vCPUs (AMD EPYC).", "rev-vdW-DF2 single point on a slab in our DFT code, with a search for lower electronic states, 3 runs (120 to 134 atoms): 92 to 778 s each on 16 vCPUs (AMD EPYC).", "r²SCAN+rVV10 single point on a slab in our DFT code, with a search for lower electronic states, 2 runs (120 to 134 atoms): 231 to 384 s each on 16 vCPUs (AMD EPYC).", "optB88-vdW single point on a slab in our DFT code, with a search for lower electronic states, 2 runs (120 to 134 atoms): 144 to 150 s each on 16 vCPUs (AMD EPYC).", "RPBE single point on a slab in our DFT code, with a search for lower electronic states, 2 runs (120 to 134 atoms): 76 to 94 s each on 16 vCPUs (AMD EPYC).", "searches for saddles and their ends with a learned potential, and not DFT (134 atoms): 14 s on one shared H100.", "rev-vdW-DF2 force constants of an adsorbate by finite differences in our DFT code, 3 runs (134 atoms): 1,279 to 2,950 s each on 16 vCPUs (AMD EPYC, Intel Xeon)."]}